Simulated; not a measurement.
{"formula": "Li2Sn5", "space_group": "P4/mbm", "property": "surface energy and work function", "of": {"face": "(2 1 0)", "terminations": ["Li, with LiSn at 0.70 Å beneath it as cut", "2 Sn, with Sn at 0.42 Å beneath it as cut"]}, "method": {"name": "r²SCAN on a slab", "program": "dft", "known_error": "In our r²SCAN tests, work functions were 0.2 eV too low on average and up to 0.7 (37 faces of 16 crystals), and five elements' mean surface energies within 21% of measurement; compounds' are untested."}, "notes": ["The surface stress is rough: in our test on one face of a metal, it went from 0.8 to 1.9 N/m with the mesh and the thickness.", "The cut breaks 19.6 Li–Sn (2.98 to 3.19 Å) and 11.2 Sn–Sn (3.11 to 3.29 Å) bonds per nm², for the two new faces together.", "The slab's two sides differ, so its energy and stress are their means, and any pair of numbers is in the order of the terminations.", "The slab is bare and stoichiometric. A learned potential (PET-OMat) chose its cut and starting positions, from which r²SCAN relaxed it, with its middle held. A reconstruction may have been missed, and no other thickness was tried.", "The values leave out spin–orbit coupling.", "The remaining notes are on the crystal's structure and ground state.", "r²SCAN puts grey tin, the reference for Sn, about 0.1 eV per atom too far below white tin, the metal (against the real difference in Mehl et al., arXiv:2010.07168). So a metal's formation energy can be about 0.1 eV too high for each Sn atom, as our fit to measured intermetallics also finds, with a wide scatter. That changes its energy above the hull only where elemental Sn is a competing phase."], "caution": "Some of these results are doubtful; see the notes after them.", "structure": {"cell": {"a": 10.269, "c": 3.115}, "sites": [["Li", "4g", 0.1749, 0.6749, 0], ["Sn", "2c", 0, 0.5, 0.5], ["Sn", "8j", 0.0687, 0.205, 0.5]], "relaxed_in": "r²SCAN", "starting_structure": "a measured one from the Crystallography Open Database", "slab": {"atoms": 42, "thickness_A": 13.8, "surface_cell": {"a": 3.12, "b": 22.96, "gamma": 90.0}}}, "values": {"mean_surface_energy_J_per_m2": 0.47, "work_function_eV": [3.63, 4.32], "mean_tensile_surface_stress_averaged_over_directions_N_per_m": 0.7, "outer_atoms_move_out_from_slab_middle_A": [{"Li": -0.27}, {"Sn": -0.11}]}, "ground_state": {"method": "r²SCAN", "program": "dft", "energy_above_hull_meV_per_atom": 37, "magnetic_order": "none"}, "notes_on_the_results": {"notes": ["Another cut of this face, which the learned potential puts about as low or lower, wasn't calculated to the end or failed a check."]}, "run_times": {"this_property": ["The learned potential PET-OMat, first guess at the structure, which DFT may not use (14 atoms): 8 s on 4 vCPUs (AMD EPYC).", "The learned potential PET-OMat, screening and relaxations of candidate slabs, 3 runs (at most 112 atoms): from 69 s (1 face) to 6.4 min (9 faces) on 16 vCPUs (AMD EPYC), summing to 10 min.", "r²SCAN relaxation in a fixed cell, 5 runs (cell with vacuum): from 28 s (28 atoms, 36 k-points, 4 steps) to 4.3 min (42 atoms, 24 k-points, 4 steps) on 16 vCPUs (Intel Xeon), summing to 13 min.", "r²SCAN single point, 10 runs: from 19 s (28 atoms, 72 k-points, cell with vacuum) to 5.9 min (84 atoms, 36 k-points, cell with vacuum) on 16 vCPUs, summing to 18 min.", "Together these used 11 vCPU-hours.", "These runs were for 5 cuts of its faces together."]}}